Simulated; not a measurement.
{"formula": "Ba5Rh2Ag", "space_group": "I4/mcm", "property": "electric field gradients and quadrupole couplings", "method": {"name": "r²SCAN", "program": "dft", "known_error": "In our tests on 74 crystals, 83 quadrupole couplings of various elements lay typically 10% from the measured ones, and within 25% four times in five, though small ones can be far off."}, "notes": ["The gradients are for atoms at rest. Vzz is the tensor's principal value of largest size. A coupling is the size of eQVzz/h, for the isotope's tabulated quadrupole moment Q (Stone, IAEA, INDC(NDS)-0833, 2021). A site's number counts its element's sites in the structure's order."], "caution": "Some of these results are doubtful; see the notes after them.", "structure": {"cell": {"a": 8.514, "c": 15.618}, "sites": [["Ba", "4c", 0, 0, 0], ["Ba", "16l", 0.1638, 0.6638, 0.1287], ["Rh", "8h", 0.3663, 0.8663, 0], ["Ag", "4a", 0, 0, 0.25]], "relaxed_in": "r²SCAN", "starting_structure": "a calculated one from the Alexandria database"}, "values": {"sites": {"Ba1": {"Vzz_1e21_V_per_m2": 5.75, "asymmetry": 0.0, "Vzz_axis": "along c", "isotope": "137Ba", "quadrupole_coupling_size_MHz": 32.8, "highest_NQR_line_MHz": 16.4}, "Ba2": {"Vzz_1e21_V_per_m2": -4.3, "asymmetry": 0.31, "Vzz_axis": "at 75° to its shortest bond (to Rh)", "isotope": "137Ba", "quadrupole_coupling_size_MHz": 24.5, "highest_NQR_line_MHz": 12.5}, "Rh": {"Vzz_1e21_V_per_m2": -4.3, "asymmetry": 0.46}, "Ag": {"Vzz_1e21_V_per_m2": -3.13, "asymmetry": 0.0}}}, "ground_state": {"method": "r²SCAN", "program": "dft", "energy_above_hull_meV_per_atom": 13, "magnetic_order": "none"}, "notes_on_the_results": {"notes": ["At Rh and Ag, a coarser mesh of k-points may change the gradient by up to a quarter, or by 0.04 × 10²¹ V/m² where it is small."]}, "run_times": {"this_property": ["r²SCAN single point with electric field gradients, 2 runs (16 atoms): 12 s (200 k-points) and 20 s (392 k-points) on 16 vCPUs (AMD EPYC)."]}}